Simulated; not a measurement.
{"formula": "Mn2In2O7", "space_group": "Fd-3m", "property": "relaxed structure and formation energy", "method": {"name": "r²SCAN+U (U = 1.7 eV on Mn)", "program": "dft", "known_error": "On oxides and halides with a U in our tests, it missed measured formation enthalpies by 0.03 eV per atom and volumes by 1% on average. Its competing phases and elements may have used any of our builds. Put on one zero, their energies agreed within 0.13 meV per atom in nine of ten, but about one magnetic run in fifty ended in another state."}, "notes": ["A learned potential took the relaxation's first steps, and DFT finished it. No distortion of lower symmetry was looked for, except any that an order of spins or orbitals brings, so the crystal may be unstable against one.", "The hull is built from a list of measured and predicted phases of these elements, in the same method. Most of those were relaxed by a learned potential and then loosely by DFT, which in a few left the potential's cell as it was.", "The energies of the metals with a U, and of O₂, F₂ and Cl₂, each have a shift that is fitted to measured formation enthalpies.", "A label such as O1 counts that element's sites, in the structure's order.", "The formation energy is relative to Mn's fitted energy, tetragonal In and O₂'s fitted energy.", "Our list of phases has no other structure of this formula, so none was compared.", "In our tests on oxides, the gap in r²SCAN with a U missed measured ones by 0.5 eV on average, and was about as often too wide as too narrow.", "r²SCAN+U can choose the wrong magnetic order, or give one to a crystal that really has none."], "structure": {"origin_choice": 2, "cell": {"a": 9.734}, "sites": [["Mn", "16c", 0, 0, 0], ["In", "16d", 0.5, 0.5, 0.5], ["O", "8b", 0.375, 0.375, 0.375], ["O", "48f", 0.3309, 0.125, 0.125]], "relaxed_in": "r²SCAN+U (U = 1.7 eV on Mn)", "before_relaxation": {"source": "a calculated one from the Materials Project", "space_group": "Fd-3m", "origin_choice": 2, "cell": {"a": 9.729}, "sites": [["Mn", "16c", 0, 0, 0], ["In", "16d", 0.5, 0.5, 0.5], ["O", "8b", 0.375, 0.375, 0.375], ["O", "48f", 0.3301, 0.125, 0.125]]}}, "values": {"formation_energy_eV_per_atom": -1.908, "energy_above_hull_meV_per_atom": 0, "band_gap_eV": 1.78, "gap_is_direct": false, "least_direct_gap_eV": 2.15, "density_g_per_cm3": 6.5, "volume_Å3_per_atom": 10.48, "magnetic_order": "ferromagnetic", "kind_of_order_is_decided_in_this_method": true, "net_moment_μB_per_formula_unit": 6.0, "dimensions_of_bonding": 3, "is_polar": false, "nearest_neighbours_Å": {"Mn–O": 1.89, "In–O": 2.11}, "neighbours": {"Mn": "6 O at 1.89 Å [MnO₆ octahedron, angles 83 to 97°]", "In": "8 O (2 at 2.11 and 6 at 2.38 Å, the nearest two 180° apart)", "O1": "4 In at 2.11 Å", "O2": "2 Mn at 1.89 Å (131° apart) and 2 In at 2.38 Å"}, "shortest_distances_of_other_pairs_Å": {"Mn–Mn": 3.44, "Mn–In": 3.44, "In–In": 3.44}, "lowest_mixture_of_other_formulas": [{"formula": "MnO2", "space_group": "P4_2/mnm", "share_of_atoms": 0.545, "formation_energy_eV_per_atom": -1.836, "structure_is_from": "the Materials Project"}, {"formula": "In2O3", "space_group": "Ia-3", "share_of_atoms": 0.455, "formation_energy_eV_per_atom": -1.94, "structure_is_from": "the Materials Project"}], "energy_above_that_mixture_meV_per_atom": -26}, "measured": ["The measured magnetic order is ferromagnetic, from the spontaneous magnetisation, at low temperature (Raju et al., Physical Review B, 1994).", "The measured Curie temperature is about 121 K, from the spontaneous magnetisation (Raju et al., Physical Review B, 1994).", "The measured Weiss temperature is 155 K (quoted by Gardner et al., arXiv:0906.3661, 2009).", "A real order can be non-collinear, or repeat over a longer distance than any of the few arrangements that are calculated."], "notes_on_the_results": {"notes": ["Through its 6 O, Mn shares edges with 6 In, and corners with 6 Mn (Mn–O–Mn 131°). Through its 8 O, In shares edges with 6 Mn and 6 In.", "The relaxed crystal is itself among the listed phases, one from the Materials Project, and the Materials Project or the COD lists a sample in its space group.", "The gap depends on the magnetic order: on the k-points of the final runs in r²SCAN+U, an order with opposed spins at +12.9 meV per Mn has a gap about 0.4 eV wider than the given order's.", "Occupations of the d shells' natural orbitals, out of 1 for each spin, with U = 1.7 eV on Mn: Mn, majority 0.99 × 2, 0.98, 0.51 × 2 and minority 0.32 × 2, 0.11 × 2, 0.09.", "The band gap is indirect, from X to Γ. Both edges of the gap belong to the minority spin. The least direct gap within one spin lies at Γ."]}, "run_times": {"relaxation_and_ground_state": ["The learned potential PET-OMat, first guess at the structure, which DFT may not use (22 atoms): 7 s on 4 vCPUs (Intel Xeon).", "r²SCAN+U single point, 4 runs (22 atoms, spin-polarised): from 11 s (4×4×4 k-mesh, light settings) to 35 s (6×6×6 k-mesh) on 4 vCPUs, summing to 94 s.", "r²SCAN+U single point, 4 runs (44 atoms, spin-polarised): from 11 s (32 k-points, light settings) to 31 s (108 k-points) on 16 vCPUs (AMD EPYC), summing to 75 s.", "r²SCAN+U single point (44 atoms, 108 k-points, spin-polarised): 4 s on one H100 GPU.", "r²SCAN+U relaxation (22 atoms, 4×4×4 k-mesh, spin-polarised, 5 steps): 18 s on 4 vCPUs (Intel Xeon 6975P-C).", "r²SCAN+U single point (22 atoms, 4×4×4 k-mesh, light settings): 7 s on 4 vCPUs (AMD EPYC).", "r²SCAN+U single point with band energies, 2 runs (22 atoms, 6×6×6 k-mesh, spin-polarised): 17 s (bands at 20 k-points) and 23 s (bands at 6 k-points) on 4 vCPUs.", "Together these used 31 vCPU-minutes and 4 s of an H100."]}}